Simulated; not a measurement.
{"formula": "Ti3NbGa2C2", "space_group": "P3m1", "property": "relaxed structure and formation energy", "method": {"name": "r²SCAN", "program": "dft", "known_error": "On alloys and other crystals with few anions or none in our tests, it missed measured formation enthalpies by 0.05 eV per atom and volumes by 1.5% on average. Its competing phases and elements may have used any of our builds. Put on one zero, their energies agreed within 0.13 meV per atom in nine of ten, but about one magnetic run in fifty ended in another state."}, "notes": ["A learned potential took the relaxation's first steps, and DFT finished it. No distortion of lower symmetry was looked for, except any that an order of spins or orbitals brings, so the crystal may be unstable against one.", "The hull is built from a list of measured and predicted phases of these elements, in the same method. Most of those were relaxed by a learned potential and then loosely by DFT, which in a few left the potential's cell as it was.", "In our tests the cohesive energies of 22 transition metals missed by 0.4 eV per atom on average, and a compound carries its elements' errors in proportion.", "The states at the Fermi level are averaged over about 0.1 eV.", "A label such as Ti1 counts that element's sites, in the structure's order.", "The formation energy is relative to ω-Ti (lower in r²SCAN than its usual form), bcc Nb, α-Ga and graphite.", "Our list of phases has no other structure of this formula, so none was compared."], "values": {"formation_energy_eV_per_atom": -0.805, "energy_above_hull_meV_per_atom": 1, "cohesive_energy_eV_per_atom": 5.98, "band_gap_eV": 0.0, "states_at_fermi_level_per_eV_per_atom": 0.35, "unenhanced_sommerfeld_coefficient_mJ_per_K2_per_mol_of_atoms": 0.83, "density_g_per_cm3": 6.02, "volume_Å3_per_atom": 13.79, "magnetic_order": "none", "dimensions_of_bonding": 3, "is_polar": true, "nearest_neighbours_Å": {"Ti–C": 2.1, "Nb–C": 2.19, "Ti–Ga": 2.81}, "neighbours": {"Ti1": "3 C at 2.10 Å, 3 Ga at 2.83 Å, 3 Nb at 2.99 Å and 6 Ti at 3.07 Å", "Ti2 and Ti3": "3 C at 2.11 Å, 3 Ga at 2.81 Å and 9 Ti at 2.90 to 3.07 Å", "Nb": "3 C at 2.19 Å, 3 Ga at 2.85 Å, 3 Ti at 2.99 Å and 6 Nb at 3.07 Å", "Ga1": "3 Ti at 2.81 Å, 3 Nb at 2.85 Å and 6 Ga at 3.07 Å [anticuboctahedron]", "Ga2": "6 Ti (3 at 2.81 and 3 at 2.83 Å) and 6 Ga at 3.07 Å [anticuboctahedron]", "C1": "6 Ti at 2.11 Å [CTi₆ octahedron, angles 87 to 93°]", "C2": "3 Ti at 2.10 Å and 3 Nb at 2.19 Å [CTi₃Nb₃ octahedron]"}, "lowest_mixture_of_other_formulas": [{"formula": "Ti2GaC", "space_group": "P6_3/mmc", "share_of_atoms": 0.5, "formation_energy_eV_per_atom": -0.852, "structure_is_from": "the Materials Project"}, {"formula": "TiNbGaC", "space_group": "P-6m2", "share_of_atoms": 0.5, "formation_energy_eV_per_atom": -0.76, "structure_is_from": "OQMD"}], "energy_above_that_mixture_meV_per_atom": 1}, "structure": {"cell": {"a": 3.074, "c": 13.475}, "sites": [["Ti", "1a", 0, 0, 0], ["Ti", "1a", 0, 0, 0.3252], ["Ti", "1b", "1/3", "2/3", 0.4952], ["Nb", "1b", "1/3", "2/3", 0.8217], ["Ga", "1a", 0, 0, 0.6564], ["Ga", "1b", "1/3", "2/3", 0.1632], ["C", "1c", "2/3", "1/3", 0.4101], ["C", "1c", "2/3", "1/3", 0.917]], "relaxed_in": "r²SCAN", "before_relaxation": {"source": "a calculated one from the Open Quantum Materials Database", "space_group": "P3m1", "cell": {"a": 3.087, "c": 13.564}, "sites": [["Ti", "1a", 0, 0, 0], ["Ti", "1a", 0, 0, 0.3271], ["Ti", "1b", "1/3", "2/3", 0.4964], ["Nb", "1b", "1/3", "2/3", 0.8226], ["Ga", "1a", 0, 0, 0.6569], ["Ga", "1b", "1/3", "2/3", 0.1633], ["C", "1c", "2/3", "1/3", 0.4117], ["C", "1c", "2/3", "1/3", 0.9168]]}}, "notes_on_the_results": {"notes": ["Through its 3 C, Ti1 shares edges with 3 Nb, and corners with 6 Ti (Ti–C–Ti 94°) and 3 Nb. Through their 3 C, Ti2 and Ti3 each share edges with 3 Ti, and corners with 9 Ti (Ti–C–Ti 93 to 180°). Through its 3 C, Nb shares edges with 3 Ti, and corners with 3 Ti and 6 Nb (Nb–C–Nb 89°). That count leaves out Ga.", "No lower state came from starting with parallel spins."]}, "run_times": {"relaxation_and_ground_state": ["The learned potential PET-MAD, first guess at the structure, which DFT may not use (8 atoms): 16 s on 4 vCPUs (AMD EPYC).", "r²SCAN single point, 5 runs (8 atoms): from 9 s (288 k-points, light settings) to 21 s (972 k-points) on 4 vCPUs (AMD EPYC), summing to 70 s.", "r²SCAN relaxation, 2 runs (8 atoms): 7 s (432 k-points, 5 steps) and 10 s (972 k-points, 4 steps) on 16 vCPUs (AMD EPYC).", "r²SCAN single point with band energies (8 atoms, 441 k-points, bands at 192 k-points): 22 s on 4 vCPUs (AMD EPYC).", "Together these used 12 vCPU-minutes."]}}